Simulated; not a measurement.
{"formula": "Fe7PtN2", "space_group": "Fm-3m", "property": "optical response and colour of a metal", "method": {"name": "r²SCAN", "program": "dft", "known_error": "In our tests on 21 metals, its reflectance near 633 nm missed the measured one by 4 percentage points in the median, but by 19 to 28 in copper, TiN and AuAl₂, and in an earlier test by 38 in VN."}, "notes": ["The spectrum is that of independent particles, without local fields or spin–orbit coupling. The free electrons' damping isn't calculated, but taken as 0.1 eV. The transitions between bands are smeared by 0.1 eV, and their lifetimes, which would smooth peaks and dips, are left out.", "A reflectance is a flat surface's at normal incidence, and the colour is that of its mirror reflection in daylight. They and ε are means over polarisations. The film is free-standing and has that mean ε, and the sunlight is AM1.5G. The sphere is far smaller than the wavelength, and a value for a range is a mean over photon energy. The dip is the lowest clear local minimum from 390 to 750 nm, and its place is only rough.", "These are the figures of the magnetic order that is given, and can change much with that order. The plasma energy and colour can be far off if the moments are false.", "The lowest plasmon is taken as the first energy at which ε₁ rises through zero with an ε₂ under 2, or under 5 if that zero is sharp. The strongest peak of energy loss can lie far higher. Over 8 eV ε₁ often grazes zero, so the plasmon can be many eV wide, and another zero could have counted. Its energy hasn't been tested against measurement.", "The remaining notes are on the crystal's structure and ground state.", "r²SCAN can give a metal moments that are too large, or that the real one lacks, and can choose the wrong order."], "structure": {"cell": {"a": 7.642}, "sites": [["Fe", "4a", 0, 0, 0], ["Fe", "24d", 0, 0.25, 0.25], ["Pt", "4b", 0.5, 0.5, 0.5], ["N", "8c", 0.25, 0.25, 0.25]], "relaxed_in": "r²SCAN", "starting_structure": "a calculated one, made by putting other elements into a structure from the Materials Project or the Crystallography Open Database and relaxing it with the learned potential PET-OMat"}, "values": {"unscreened_plasma_energy_of_free_electrons_eV": 2.67, "lowest_plasmon_eV": 11.7, "interband_onset_eV": null, "reflectance_percent": {"450 nm": 50, "550 nm": 51, "633 nm": 50, "650 nm": 50}, "permittivity_at_633_nm": {"ε1": 4.9, "ε2": 20}, "dip_in_reflectance": {"wavelength_nm": 410, "reflectance_percent": 44}, "interband_ε2": {"0.5 eV": 47, "0.75 eV": 45, "1 eV": 41, "1.25 eV": 28, "1.5 eV": 21, "2 eV": 20, "3 eV": 13, "5 eV": 8.6}, "colour_CIELAB": {"L*": 76, "a*": -1, "b*": 2, "C*": 2}, "sunlight_absorbed_by_an_opaque_piece_percent": 46, "daylight_through_a_10_nm_film_percent": 23, "absorption_of_a_small_sphere_in_water_um2_per_um3": {"400 to 700 nm": 14, "700 to 1350 nm": 5.3}, "mean_interband_ε2_from_800_to_2500_nm": 36}, "ground_state": {"method": "r²SCAN", "program": "dft", "energy_above_hull_meV_per_atom": 11, "magnetic_order": "ferromagnetic"}, "notes_on_the_results": {"notes": ["The mean ε₁ first rises through zero at 0.34 eV, but with an ε₂ of 69 that is too damped to count as a plasmon. The lowest zero that is sharp, or has little loss, is the plasmon at 11.70 eV.", "The mean ε₂ of the transitions between bands is already over 1 at 0.3 eV, the lowest energy that is looked at, so no onset is given. A clear window, in which it stays under 1 just above the plasmon, is looked for only where the plasmon lies under 5 eV.", "The absorption of a small sphere of it in water has no strong, clear peak between 0.5 and 5 eV, but rises to 54 μm² per μm³ by 5 eV. The sphere's plasmon needs ε₁ near −3.5 and a small ε₂."]}, "run_times": {"this_property": ["r²SCAN single point with independent-particle optics (10 atoms, 9×9×9 k-mesh, 159 bands, k·p interpolation between the k-points, spin-polarised): 2.2 min on 4 vCPUs (AMD EPYC)."]}}